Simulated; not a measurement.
{"series": "on several surfaces: InEt₃ binds at X–H and loses Et as C₂H₆", "what_changes": "the surface", "about": "These values are gathered from the members' own records, and the series may have further members that aren't given here. A pair of members is compared in the methods that have both. The methods disagree on it if two put it in opposite orders, each by more than any stated margin, and it's otherwise too close to tell if one is within that margin. Signs are counted likewise. A percentage is null where the mean size is within the margin. Agreement between methods doesn't show that they're right.", "quantities": [{"quantity": "the barrier from the lowest earlier minimum on the surface to the saddle, in eV", "methods_and_checks": ["Plane-wave PAW DFT on slabs in the DFT code, with no zero-point terms. A learned potential proposed the structures, r²SCAN+rVV10 converged them, and any other method is a single point on those. This sort of step missed our check against measurements. Against 4 measured apparent activation energies, of silanes with silica's OH and of water with Al–CH₃, with zero-point terms added, r²SCAN+rVV10 was off by 0.27 eV on average (31% of their mean size), and too low in 2. On the same structures the error was 0.26 eV (30%) in HSE06-D3(BJ), 0.28 eV (33%) in rev-vdW-DF2, 0.48 eV (56%) in RPBE. Of 5 differences over 0.3 eV between those cases, r²SCAN+rVV10 had the right sign in 3, and was off by 0.45 eV (55%) on average. One reference was measured in supercritical CO₂, and one is our slope through two measured rates. No barrier of a metal precursor, or on a nitride, was checked. As a rough test of energies, one molecule's ligand exchanges in r²SCAN+rVV10 released this share of a whole cycle's measured heat, which includes the film's condensation: 72% for Al₂O₃. RPBE has no dispersion term, so can put a state that dispersion binds, as it does a large adsorbed molecule, far too high. The methods' agreement is therefore also counted without it."], "members": [{"member": "hydroxylated rutile SnO₂(110), with 4.7 terminal OH and 4.7 bridging OH per nm²", "note": "Its own record lists a doubt. A deeper minimum, in which a bond had already parted, isn't counted.", "HSE06-D3(BJ)": 0.3, "rev-vdW-DF2": 0.41, "RPBE": 0.58}, {"member": "hydroxylated wurtzite ZnO(0001), with 5.6 bridging OH per nm²", "note": "Its own record lists a doubt. Its barrier is out of a deeper well, in which a ligand has passed to the surface.", "r²SCAN+rVV10": 0.76, "HSE06-D3(BJ)": 0.9, "rev-vdW-DF2": 0.8, "RPBE": 1.01, "ωB97M-V": 0.92}, {"member": "hydroxylated β-Ga₂O₃(010), with 5.8 terminal OH and 5.8 bridging OH per nm²", "r²SCAN+rVV10": 0.51, "HSE06-D3(BJ)": 0.6, "rev-vdW-DF2": 0.53, "RPBE": 0.62, "ωB97M-V": 0.67}]}, {"quantity": "the largest rise on the whole way from the reactants to the products, any desorption included, in eV", "methods_and_checks": ["Plane-wave PAW DFT on slabs in the DFT code, with no zero-point terms. A learned potential proposed the structures, r²SCAN+rVV10 converged them, and any other method is a single point on those. This sort of step missed our check against measurements. Against 4 measured apparent activation energies, of silanes with silica's OH and of water with Al–CH₃, with zero-point terms added, r²SCAN+rVV10 was off by 0.27 eV on average (31% of their mean size), and too low in 2. On the same structures the error was 0.26 eV (30%) in HSE06-D3(BJ), 0.28 eV (33%) in rev-vdW-DF2, 0.48 eV (56%) in RPBE. Of 5 differences over 0.3 eV between those cases, r²SCAN+rVV10 had the right sign in 3, and was off by 0.45 eV (55%) on average. One reference was measured in supercritical CO₂, and one is our slope through two measured rates. No barrier of a metal precursor, or on a nitride, was checked. As a rough test of energies, one molecule's ligand exchanges in r²SCAN+rVV10 released this share of a whole cycle's measured heat, which includes the film's condensation: 72% for Al₂O₃. RPBE has no dispersion term, so can put a state that dispersion binds, as it does a large adsorbed molecule, far too high. The methods' agreement is therefore also counted without it."], "members": [{"member": "hydroxylated rutile SnO₂(110), with 4.7 terminal OH and 4.7 bridging OH per nm²", "note": "Its own record lists a doubt. A deeper minimum, in which a bond had already parted, isn't counted.", "HSE06-D3(BJ)": 0.3, "rev-vdW-DF2": 0.41, "RPBE": 0.92}, {"member": "hydroxylated wurtzite ZnO(0001), with 5.6 bridging OH per nm²", "note": "Its own record lists a doubt. Its barrier is out of a deeper well, in which a ligand has passed to the surface.", "r²SCAN+rVV10": 0.76, "HSE06-D3(BJ)": 0.9, "rev-vdW-DF2": 0.8, "RPBE": 1.01, "ωB97M-V": 0.92}, {"member": "hydroxylated β-Ga₂O₃(010), with 5.8 terminal OH and 5.8 bridging OH per nm²", "r²SCAN+rVV10": 0.51, "HSE06-D3(BJ)": 0.6, "rev-vdW-DF2": 0.53, "RPBE": 1.07, "ωB97M-V": 0.67}]}, {"quantity": "the saddle's energy from the gas, in eV", "methods_and_checks": ["Plane-wave PAW DFT on slabs in the DFT code, with no zero-point terms. A learned potential proposed the structures, r²SCAN+rVV10 converged them, and any other method is a single point on those. This sort of step missed our check against measurements. Against 4 measured apparent activation energies, of silanes with silica's OH and of water with Al–CH₃, with zero-point terms added, r²SCAN+rVV10 was off by 0.27 eV on average (31% of their mean size), and too low in 2. On the same structures the error was 0.26 eV (30%) in HSE06-D3(BJ), 0.28 eV (33%) in rev-vdW-DF2, 0.48 eV (56%) in RPBE. Of 5 differences over 0.3 eV between those cases, r²SCAN+rVV10 had the right sign in 3, and was off by 0.45 eV (55%) on average. One reference was measured in supercritical CO₂, and one is our slope through two measured rates. No barrier of a metal precursor, or on a nitride, was checked. As a rough test of energies, one molecule's ligand exchanges in r²SCAN+rVV10 released this share of a whole cycle's measured heat, which includes the film's condensation: 72% for Al₂O₃. RPBE has no dispersion term, so can put a state that dispersion binds, as it does a large adsorbed molecule, far too high. The methods' agreement is therefore also counted without it."], "members": [{"member": "hydroxylated rutile SnO₂(110), with 4.7 terminal OH and 4.7 bridging OH per nm²", "note": "Its own record lists a doubt. A deeper minimum, in which a bond had already parted, isn't counted.", "r²SCAN+rVV10": -0.81, "HSE06-D3(BJ)": -0.82, "rev-vdW-DF2": -0.52, "RPBE": 0.92}, {"member": "hydroxylated wurtzite ZnO(0001), with 5.6 bridging OH per nm²", "note": "Its own record lists a doubt. Its barrier is out of a deeper well, in which a ligand has passed to the surface.", "r²SCAN+rVV10": -1.31, "HSE06-D3(BJ)": -1.33, "rev-vdW-DF2": -0.96, "RPBE": 0.69, "ωB97M-V": -1.13}, {"member": "hydroxylated β-Ga₂O₃(010), with 5.8 terminal OH and 5.8 bridging OH per nm²", "r²SCAN+rVV10": -0.82, "HSE06-D3(BJ)": -0.68, "rev-vdW-DF2": -0.52, "RPBE": 1.07, "ωB97M-V": -0.67}], "agreement": {"margin": 0.03, "all methods but RPBE": {"on_each_member's_sign": {"agree": 3, "disagree": 0}, "on_each_pair's_order": {"agree": 2, "disagree": 0, "too_close_to_tell": 1}}, "all methods": {"on_each_member's_sign": {"agree": 0, "disagree": 3}, "on_each_pair's_order": {"agree": 2, "disagree": 0, "too_close_to_tell": 1}}, "HSE06-D3(BJ) against r²SCAN+rVV10": {"on_each_member's_sign": {"agree": 3, "disagree": 0}, "on_each_pair's_order": {"agree": 2, "disagree": 0, "too_close_to_tell": 1}, "mean_difference": 0.0367, "mean_absolute_difference_as_percent_of_the_mean_size": 5.8, "mean_absolute_difference_in_changes_between_members_as_percent_of_their_mean_size": 32.0}, "rev-vdW-DF2 against r²SCAN+rVV10": {"on_each_member's_sign": {"agree": 3, "disagree": 0}, "on_each_pair's_order": {"agree": 2, "disagree": 0, "too_close_to_tell": 1}, "mean_difference": 0.313, "mean_absolute_difference_as_percent_of_the_mean_size": 32.0, "mean_absolute_difference_in_changes_between_members_as_percent_of_their_mean_size": 12.0}, "ωB97M-V against r²SCAN+rVV10": {"on_each_member's_sign": {"agree": 2, "disagree": 0}, "on_each_pair's_order": {"agree": 1, "disagree": 0}, "mean_difference": 0.165, "mean_absolute_difference_as_percent_of_the_mean_size": 15.5, "mean_absolute_difference_in_changes_between_members_as_percent_of_their_mean_size": 6.1}, "RPBE against r²SCAN+rVV10": {"on_each_member's_sign": {"agree": 0, "disagree": 3}, "on_each_pair's_order": {"agree": 2, "disagree": 0, "too_close_to_tell": 1}, "mean_difference": 1.87, "mean_absolute_difference_as_percent_of_the_mean_size": 191.2, "mean_absolute_difference_in_changes_between_members_as_percent_of_their_mean_size": 54.0}}}, {"quantity": "the adsorption energy, in eV", "methods_and_checks": ["Plane-wave PAW DFT on slabs in the DFT code, with no zero-point terms. A learned potential proposed the structures, r²SCAN+rVV10 converged them, and any other method is a single point on those. This sort of step missed our check against measurements. Against 4 measured apparent activation energies, of silanes with silica's OH and of water with Al–CH₃, with zero-point terms added, r²SCAN+rVV10 was off by 0.27 eV on average (31% of their mean size), and too low in 2. On the same structures the error was 0.26 eV (30%) in HSE06-D3(BJ), 0.28 eV (33%) in rev-vdW-DF2, 0.48 eV (56%) in RPBE. Of 5 differences over 0.3 eV between those cases, r²SCAN+rVV10 had the right sign in 3, and was off by 0.45 eV (55%) on average. One reference was measured in supercritical CO₂, and one is our slope through two measured rates. No barrier of a metal precursor, or on a nitride, was checked. As a rough test of energies, one molecule's ligand exchanges in r²SCAN+rVV10 released this share of a whole cycle's measured heat, which includes the film's condensation: 72% for Al₂O₃. RPBE has no dispersion term, so can put a state that dispersion binds, as it does a large adsorbed molecule, far too high. The methods' agreement is therefore also counted without it."], "members": [{"member": "hydroxylated rutile SnO₂(110), with 4.7 terminal OH and 4.7 bridging OH per nm²", "note": "Its own record lists a doubt. A deeper minimum, in which a bond had already parted, isn't counted.", "HSE06-D3(BJ)": -1.11, "rev-vdW-DF2": -0.94, "RPBE": 0.34}, {"member": "hydroxylated wurtzite ZnO(0001), with 5.6 bridging OH per nm²", "note": "Its own record lists a doubt. Its barrier is out of a deeper well, in which a ligand has passed to the surface.", "r²SCAN+rVV10": -1.91, "HSE06-D3(BJ)": -1.99, "rev-vdW-DF2": -1.5, "RPBE": -0.05, "ωB97M-V": -1.84}, {"member": "hydroxylated β-Ga₂O₃(010), with 5.8 terminal OH and 5.8 bridging OH per nm²", "r²SCAN+rVV10": -1.34, "HSE06-D3(BJ)": -1.28, "rev-vdW-DF2": -1.05, "RPBE": 0.46, "ωB97M-V": -1.34}]}, {"quantity": "the reaction energy, in eV", "methods_and_checks": ["Plane-wave PAW DFT on slabs in the DFT code, with no zero-point terms. A learned potential proposed the structures, r²SCAN+rVV10 converged them, and any other method is a single point on those. This sort of step missed our check against measurements. Against 4 measured apparent activation energies, of silanes with silica's OH and of water with Al–CH₃, with zero-point terms added, r²SCAN+rVV10 was off by 0.27 eV on average (31% of their mean size), and too low in 2. On the same structures the error was 0.26 eV (30%) in HSE06-D3(BJ), 0.28 eV (33%) in rev-vdW-DF2, 0.48 eV (56%) in RPBE. Of 5 differences over 0.3 eV between those cases, r²SCAN+rVV10 had the right sign in 3, and was off by 0.45 eV (55%) on average. One reference was measured in supercritical CO₂, and one is our slope through two measured rates. No barrier of a metal precursor, or on a nitride, was checked. As a rough test of energies, one molecule's ligand exchanges in r²SCAN+rVV10 released this share of a whole cycle's measured heat, which includes the film's condensation: 72% for Al₂O₃. RPBE has no dispersion term, so can put a state that dispersion binds, as it does a large adsorbed molecule, far too high. The methods' agreement is therefore also counted without it."], "members": [{"member": "hydroxylated rutile SnO₂(110), with 4.7 terminal OH and 4.7 bridging OH per nm²", "note": "Its own record lists a doubt. A deeper minimum, in which a bond had already parted, isn't counted.", "r²SCAN+rVV10": -2.38, "HSE06-D3(BJ)": -2.36, "rev-vdW-DF2": -2.07, "RPBE": -1.33}, {"member": "hydroxylated wurtzite ZnO(0001), with 5.6 bridging OH per nm²", "note": "Its own record lists a doubt. Its barrier is out of a deeper well, in which a ligand has passed to the surface.", "r²SCAN+rVV10": -2.45, "HSE06-D3(BJ)": -2.42, "rev-vdW-DF2": -2.16, "RPBE": -1.2, "ωB97M-V": -2.33}, {"member": "hydroxylated β-Ga₂O₃(010), with 5.8 terminal OH and 5.8 bridging OH per nm²", "r²SCAN+rVV10": -2.62, "HSE06-D3(BJ)": -2.49, "rev-vdW-DF2": -2.24, "RPBE": -1.19, "ωB97M-V": -2.56}], "agreement": {"margin": 0.03, "all methods but RPBE": {"on_each_member's_sign": {"agree": 3, "disagree": 0}, "on_each_pair's_order": {"agree": 3, "disagree": 0}}, "all methods": {"on_each_member's_sign": {"agree": 3, "disagree": 0}, "on_each_pair's_order": {"agree": 0, "disagree": 2, "too_close_to_tell": 1}}, "HSE06-D3(BJ) against r²SCAN+rVV10": {"on_each_member's_sign": {"agree": 3, "disagree": 0}, "on_each_pair's_order": {"agree": 3, "disagree": 0}, "mean_difference": 0.06, "mean_absolute_difference_as_percent_of_the_mean_size": 2.4, "mean_absolute_difference_in_changes_between_members_as_percent_of_their_mean_size": 45.8}, "rev-vdW-DF2 against r²SCAN+rVV10": {"on_each_member's_sign": {"agree": 3, "disagree": 0}, "on_each_pair's_order": {"agree": 3, "disagree": 0}, "mean_difference": 0.327, "mean_absolute_difference_as_percent_of_the_mean_size": 13.2, "mean_absolute_difference_in_changes_between_members_as_percent_of_their_mean_size": 37.5}, "ωB97M-V against r²SCAN+rVV10": {"on_each_member's_sign": {"agree": 2, "disagree": 0}, "on_each_pair's_order": {"agree": 1, "disagree": 0}, "mean_difference": 0.09, "mean_absolute_difference_as_percent_of_the_mean_size": 3.6, "mean_absolute_difference_in_changes_between_members_as_percent_of_their_mean_size": 35.3}, "RPBE against r²SCAN+rVV10": {"on_each_member's_sign": {"agree": 3, "disagree": 0}, "on_each_pair's_order": {"agree": 0, "disagree": 2, "too_close_to_tell": 1}, "mean_difference": 1.24, "mean_absolute_difference_as_percent_of_the_mean_size": 50.1, "mean_absolute_difference_in_changes_between_members_as_percent_of_their_mean_size": 158.3}}}]}